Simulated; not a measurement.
{"formula": "Cu2MnGeTe4", "space_group": "I-42m", "property": "magnetic ordering temperature, exchange couplings and magnons", "method": {"name": "r²SCAN+rVV10 fit to collinear orders' energies, with a classical Monte Carlo", "program": "The DFT code and UppASD 6.0.2", "known_error": "On insulators in our tests, it came within a quarter of the measured ordering temperature for 8 of 17, and was mostly too high."}, "notes": ["These values belong to the calculated collinear order, which may well not be the real one, and another order would have others.", "The couplings are from the energies of collinear orders, with the relaxed crystal held. 12 runs were made, in cells of up to 32 atoms. The k-meshes have 24 to 75 points.", "The Curie–Weiss temperature is much rougher than an ordering temperature, and can have the wrong sign where couplings compete.", "With the same couplings, quantum spins S would have mean-field and Curie–Weiss temperatures (S + 1)/S times as large as these classical ones.", "For Cr, Mn, Fe and Ni, r²SCAN's couplings are about 1.2 to 2.2 times too strong (judging by Alaei et al., arXiv:2504.15764). Classical spins order too low, which partly hides that in the temperature.", "The values leave out spin–orbit coupling.", "The remaining notes are on the crystal's structure and ground state.", "The ground state's band edges weren't searched for again with spin–orbit coupling, so its gap with that may be too wide. The ground state's two gaps alone don't show whether spin–orbit coupling has inverted the bands.", "r²SCAN+rVV10 can choose the wrong magnetic order, or give one to a crystal that really has none."], "caution": "Some of these results are doubtful; see the notes after them.", "structure": {"cell": {"a": 6.079, "c": 11.873}, "sites": [["Cu", "4d", 0, 0.5, 0.25], ["Mn", "2a", 0, 0, 0], ["Ge", "2b", 0, 0, 0.5], ["Te", "8i", 0.2433, 0.2433, 0.3658]], "relaxed_in": "r²SCAN+rVV10", "starting_structure": "a calculated one from the Materials Project"}, "values": {"neel_temperature_K": null}, "ground_state": {"method": "r²SCAN+rVV10", "program": "dft", "energy_above_hull_meV_per_atom": 26, "magnetic_order": "antiferromagnetic"}, "notes_on_the_results": {"notes": ["The fit is too poor for any of the figures below to be given as a value. Such a misfit comes from couplings of more than two spins, from orbitals that are filled differently in different orders, or from longer couplings than could be fitted.", "They are fitted to E = −Σ J e·e over pairs of unit vectors, so a positive J favours parallel spins. There are 3 couplings, out to 8.6 Å, which take in those of longer bonds. Of the couplings, 1 is too small to tell from none, and taken as none. The fit misses the energies by 1.3 meV per spin, where those energies span 14 meV per spin. The spins are Mn 4.9 μB, by the orders' net moments.", "The chief couplings in meV, each with the first atom's number of such neighbours and how their spins lie: Mn–Mn −0.88 (8 at 7.33 Å, half opposed), −2.22 (4 at 8.60 Å, opposed).", "All of one atom's couplings add up to: Mn +8.89 meV. In such a sum each counts as positive where it favours this order. In the model, parallel spins lie 12 meV per spin above this order, with the structure held.", "Cooled in UppASD, the model ends in a spiral or canted state, 0.35 meV per spin below this order. That gain is 7.3% of the cooled state's energy. In that state the Mn–Mn pairs at 7.33 Å that are parallel in this order have a mean cosine of −0.14, and the Mn–Mn pairs at 7.33 Å that are opposed in this order have a mean cosine of −0.26. The gain is under twice what the fit misses its own energies by, so it doesn't show which state is really lower.", "In a classical Monte Carlo (UppASD) the cooled state orders at 21 K, against 37 K in mean field. That state isn't the collinear order that was calculated. The order's stiffness depends on distant couplings, which stand in for all longer ones, so the Monte Carlo's figure is rough. The Curie–Weiss temperature is −62 K.", "The remaining notes are on the crystal's structure and ground state.", "Calculated moments can open a gap as narrow as this crystal's in one that is really a metal, as r²SCAN's do in TaSe₂, though a real gap may also be wider."]}, "run_times": {"this_property": ["r²SCAN+rVV10 single point, 12 runs (spin-polarised): from 18 s (16 atoms, 60 k-points) to 68 s (32 atoms, 24 k-points) on 16 vCPUs (AMD EPYC), summing to 6.8 min.", "UppASD, classical Heisenberg Monte Carlo temperature scan with the model's ground state (2 spins and 12 couplings per cell, supercells of some thousands of spins): 22 s on 16 vCPUs (AMD EPYC).", "Together these used 1.9 vCPU-hours."]}}